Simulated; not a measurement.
{"formula": "AuIrF6", "space_group": "P-1", "property": "relaxed structure and formation energy", "method": {"name": "r²SCAN", "program": "Our DFT code, and our DFT code for spin–orbit coupling, in r²SCAN's locally collinear form", "known_error": "On layered and molecular crystals in our tests, it missed measured formation enthalpies by 0.09 eV per atom on average, and without dispersion forces made volumes 4% too large. Its competing phases and elements may have used any of our builds. Put on one zero, their energies agreed within 0.13 meV per atom in nine of ten, but about one magnetic run in fifty ended in another state."}, "notes": ["The values with spin–orbit coupling rest on a further run, with no atom moved and the spins started along c. All the others leave it out. In our tests on six compounds, our DFT code and VASP differed by 0.01 eV per atom on average in the coupling's effect on the formation energy.", "The hull is built from a list of measured and predicted phases of these elements, in the same method. Most of those were relaxed by a learned potential and then loosely by DFT, which in a few left the potential's cell as it was.", "In our tests the cohesive energies of 22 transition metals missed by 0.4 eV per atom on average, and a compound carries its elements' errors in proportion.", "A label such as F1 counts that element's sites, in the structure's order.", "The formation energy is relative to fcc Au, fcc Ir and F₂ molecules.", "Our list of phases has no other structure of this formula, so none was compared.", "The magnetic orders were compared without spin–orbit coupling, which is strong on Ir, and can change which is lowest.", "r²SCAN can choose the wrong magnetic order, or give one to a crystal that really has none."], "caution": "Some of these results are doubtful; see the notes after them.", "structure": {"cell": {"a": 5.052, "b": 4.972, "c": 5.492, "alpha": 106.83, "beta": 93.1, "gamma": 117.76}, "sites": [["Au", "1a", 0, 0, 0], ["Ir", "1f", 0.5, 0, 0.5], ["F", "2i", 0.14, 0.6125, 0.2839], ["F", "2i", 0.256, 0.1356, 0.7032], ["F", "2i", 0.4382, 0.1946, 0.2529]], "relaxed_in": "r²SCAN", "before_relaxation": {"source": "a calculated one from the Alexandria database", "space_group": "P-1", "cell": {"a": 5.252, "b": 5.26, "c": 5.887, "alpha": 115.97, "beta": 90.53, "gamma": 119.89}, "sites": [["Au", "1a", 0, 0, 0], ["Ir", "1f", 0.5, 0, 0.5], ["F", "2i", 0.116, 0.5624, 0.2767], ["F", "2i", 0.2859, 0.1675, 0.7235], ["F", "2i", 0.441, 0.1592, 0.2738]]}}, "values": {"formation_energy_eV_per_atom": -1.399, "energy_above_hull_meV_per_atom": 31, "cohesive_energy_eV_per_atom": 3.38, "band_gap_eV": 0.4, "gap_is_direct": false, "least_direct_gap_eV": 0.42, "density_g_per_cm3": 7.34, "volume_Å3_per_atom": 14.24, "magnetic_order": "ferromagnetic", "kind_of_order_is_decided_in_this_method": true, "net_moment_μB_per_formula_unit": 2.0, "formation_energy_with_spin_orbit_eV_per_atom": -1.423, "band_gap_with_spin_orbit_eV": 0.5, "dimensions_of_bonding": 2, "is_polar": false, "nearest_neighbours_Å": {"Ir–F": 1.9, "Au–F": 2.16}, "neighbours": {"Au": "6 F (2 at 2.16, 2 at 2.20 and 2 at 2.71 Å) [AuF₄ square, angles 87 to 93°; 2 more F at 3.09 Å]", "Ir": "6 F (2 at 1.90, 2 at 1.93 and 2 at 1.97 Å) [IrF₆ octahedron, angles 86 to 94°]", "F1": "1 Ir at 1.90 Å and 1 Au at 2.71 Å (Ir–F–Au 136°)", "F2": "1 Ir at 1.93 Å and 1 Au at 2.20 Å (Ir–F–Au 136°)", "F3": "1 Ir at 1.97 Å and 1 Au at 2.16 Å (Ir–F–Au 123°)"}, "shortest_distances_of_other_pairs_Å": {"Au–Ir": 3.63}, "lowest_mixture_of_other_formulas": [{"formula": "IrF6", "space_group": "Pnma", "share_of_atoms": 0.875, "formation_energy_eV_per_atom": -1.634, "structure_is_from": "the Materials Project"}, {"formula": "Au", "share_of_atoms": 0.125}], "energy_above_that_mixture_meV_per_atom": 31}, "notes_on_the_results": {"notes": ["DFT reaches this structure both by itself and after a learned potential has taken the relaxation's first steps. No distortion of lower symmetry was looked for, except any that an order of spins or orbitals brings, so the crystal may be unstable against one.", "Through its 6 F, Au shares corners with 6 Ir. Through its 6 F, Ir shares corners with 6 Au.", "The strongest bonds, judged by their lengths, form layers, and the shortest contact between those is Au–F at 2.71 Å.", "The band gap is indirect, from a point near k = (0.34, 0.12, 0.21) to a point near k = (0.13, 0.25, −0.58). Both edges of the gap belong to the minority spin. The least direct gap within one spin lies at a point near k = (0.14, 0.15, −0.6). Here k is in the reciprocal axes of the conventional cell.", "Spin–orbit coupling changes the gap by at most a third, and on average narrows the direct gaps by under a third of the least one, so the bands are taken not to be inverted by it.", "Without a U, the gap in r²SCAN of a compound with moments on an open d shell can be several times too narrow.", "The two runs' gaps are 0.50 eV with the coupling and 0.42 eV without it. The gap with the coupling is given as it stands, so its difference from the ground state's own gap includes the change of PAW data. The spins' common axis was held where it started, and another may be lower in energy.", "With spin–orbit coupling, Ir's spin density can point many ways within each atom, and r²SCAN has no unique form for that. The run with it takes the locally collinear form, which follows the spin's direction at each point. The gap and Ir's spin can depend strongly on that choice, and on the code. The projected form, which is our DFT code's default and takes only the spin along one axis, tends to give narrower gaps, and the multicollinear form wider ones. None is known to be the most accurate. We haven't tested this form's energies or densities of states against another code."]}, "run_times": {"relaxation_and_ground_state": ["The learned potential PET-MAD, first guess at the structure, which DFT may not use (8 atoms): 18 s on 4 vCPUs (AMD EPYC).", "Our DFT code, r²SCAN single point, 3 runs (8 atoms): from 14 s (180 k-points, light settings) to 27 s (100 k-points, spin-polarised) on 4 vCPUs (AMD EPYC), summing to 56 s.", "Our DFT code, r²SCAN single point, 22 runs (spin-polarised): from 7 s (8 atoms, 180 k-points, light settings) to 21 s (16 atoms, 144 k-points, light settings) on 16 vCPUs, summing to 4.4 min.", "Our DFT code, r²SCAN relaxation, 6 runs (spin-polarised): from 8 s (8 atoms, 80 k-points, 2 steps) to 35 s (16 atoms, 192 k-points, 8 steps) on 16 vCPUs (AMD EPYC), summing to 2.4 min.", "Our DFT code, r²SCAN single point, 3 runs (spin-polarised, light settings): from 13 s (16 atoms, 90 k-points) to 20 s (8 atoms, 294 k-points) on 16 vCPUs (AMD EPYC), summing to 50 s.", "Our DFT code, r²SCAN single point with band energies, 3 runs (8 atoms, 384 k-points, spin-polarised): from 14 s (bands at 91 k-points) to 24 s (bands at 564 k-points) on 16 vCPUs (AMD EPYC), summing to 56 s.", "Our DFT code, r²SCAN single point with band energies (8 atoms, 100 k-points, bands at 22 k-points, spin-polarised): 36 s on 4 vCPUs (Intel Xeon).", "Our DFT code, r²SCAN+SOC single point with band energies (8 atoms, 100 k-points, bands at 22 k-points, with a search for the band edges over many further k-points): 2.6 min on 4 vCPUs (Intel Xeon).", "Together these used 2.6 vCPU-hours."]}}